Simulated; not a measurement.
{"formula": "MgBeO2", "space_group": "Pna2_1", "property": "point defect", "of": {"defect": "Mg on Be's site"}, "method": {"name": "DD-RSH-CAM supercell at one k-point, with the atoms held where r²SCAN left them after a search in PBEsol, and corrected for its size", "program": "VASP 6.6.1, with our DFT code for the band gap and the permittivities, and pydefect 0.10.1 for the correction"}, "notes": ["Charges from +2 to −2 were calculated, in a supercell of 128 atoms whose images lie 11.1 Å apart. There, at one mean-value k-point, away from Γ, VASP relaxed 17 defect structures with PBEsol, and then, with r²SCAN, the best at each charge that the defect held. A relaxation stops, often at its first step in the second functional, once it is predicted to gain under 4 meV more in the first or 8 meV in the second, and that gain is counted. One that runs out of steps may have up to 50 meV left. The size correction (after Kumagai and Oba) uses a static permittivity of 6.5 to 7.8 by axis.", "An electron that might trap itself beside it wasn't sought. This Mg has no valence electron left to give once the defect's charge is 0, so at +2 the further holes are on the host's atoms. Only the nearest neighbours are listed, so longer bonds may be left out.", "In our tests on nine oxides of Zn, Cd or main-group metals, DD-RSH-CAM's gap was always wider than the measured one, by 0.7 eV on average. So this gap may be too wide, and levels may lie nearer one edge or both than is given.", "The remaining notes are on the crystal's structure and ground state.", "The gap in r²SCAN is typically 20 to 30% too narrow, by our tests."], "caution": "Some of these results are doubtful; see the notes after them.", "values": {"host_band_gap_eV": 8.7, "stable_charges": null, "transition_levels": [{"charges": "+2/+1", "above_valence_band_eV": null, "below_conduction_band_eV": null}, {"charges": "+1/0", "above_valence_band_eV": null, "below_conduction_band_eV": null}]}, "structure": {"cell": {"a": 5.135, "b": 6.017, "c": 4.679}, "sites": [["Mg", "4a", 0.099, 0.1213, 0], ["Be", "4a", 0.0703, 0.6247, 0.0152], ["O", "4a", 0.0468, 0.5982, 0.3634], ["O", "4a", 0.1083, 0.1504, 0.4261]], "relaxed_in": "r²SCAN", "starting_structure": "a calculated one from the Alexandria database"}, "ground_state": {"method": "r²SCAN", "program": "our DFT code", "energy_above_hull_meV_per_atom": 103, "magnetic_order": "none"}, "notes_on_the_results": {"notes": ["VASP then ran DD-RSH-CAM on three of the defect's structures and on the perfect cell, with the atoms held. Those are the states that were stable in r²SCAN or might become so, and the hybrid hasn't tested any other charge. The valence-band top is the perfect cell's highest level, moved by r²SCAN's step from its k-point to the true top, and the gap of 8.7 eV is DD-RSH-CAM's by our DFT code. DD-RSH-CAM's share of exact exchange falls from 100% at short range to 35% at long range, which is the inverse of the crystal's electronic permittivity, and is half way between at 0.3 Å.", "The study in r²SCAN has these doubts. A hole traps itself beside it by 0.86 eV, and in the perfect crystal by 0.82 eV, so the defect hardly binds it, and the energy and levels at a charge of +1 aren't counted. The hybrid ran only on its structures, so a level beside a charge of +1 isn't settled here either.", "As the Fermi level rises through the gap, the defect's charge seems to go from +2 to +1, then 0. (+2/+1) isn't settled, and came out 1.10 eV above the valence-band top and 7.60 eV below the conduction-band bottom. (+1/0) isn't settled, and came out 1.50 eV above the valence-band top and 7.20 eV below the conduction-band bottom. No negative state was found to be stable in the gap.", "Counting from the valence-band top, the study from r²SCAN's energies, in HSE06's gap of 6.6 eV, has (+1/0) at 0.86 eV. That puts (+1/0) 5.69 eV below HSE06's conduction-band bottom. That study's energy at a charge of +1 isn't plain r²SCAN's, whose self-interaction tends to spread a carrier. The trapped hole's energy is taken from its orbital, as calculated in the same structure without that carrier. Not all of that study's levels are settled.", "At a charge of 0, it has 4 O at 1.87 to 1.90 Å, where Be had 4 O at 1.63 to 1.71 Å. At a charge of +1, with one unpaired electron and 68% of the atoms' spin on one O, it has 4 O at 1.89 to 1.94 Å, where Be had 4 O at 1.63 to 1.71 Å. At a charge of +2, it has 4 O at 1.84 to 2.05 Å, where Be had 4 O at 1.63 to 1.71 Å (of which 1 O is now 2.33 Å away), and lies 0.8 Å off the site, and one O atom has moved 0.9 Å off its site, and two O have formed a bond of 1.53 Å.", "At a charge of +2, DD-RSH-CAM leaves a force of 1.6 eV/Å, net of any in the perfect cell, on an atom, so that state might gain up to some tenths of an eV by relaxing. With self-interaction taken out, the study in r²SCAN traps a hole 0.86 eV from the valence-band top, at a charge of +1. Methods can differ by half an eV or more on such a carrier, even on one structure."], "on_the_method": {"known_error": "This sort of defect wasn't checked systematically, but donors' levels deeper than 0.1 eV were 0.4 eV from measured ones on average, and anion vacancies' 0.2 eV."}}, "run_times": {"this_property": ["Our DFT code, r²SCAN DFPT permittivity and Born charges with their ground state (16 atoms, 72 k-points, further k-points of its own for the field's response): 10 s on 16 vCPUs (AMD EPYC).", "Our DFT code, RPA@r²SCAN dielectric matrix at one q-point with its ground state (16 atoms, 4 k-points, 1,297 empty bands, 150 eV screening cutoff): 26 s on 16 vCPUs (Intel Xeon).", "Our DFT code, DD-RSH-CAM single point (16 atoms, 36 k-points): 31 s on 16 vCPUs (Intel Xeon).", "Our DFT code, DD-RSH-CAM's screened stand-in single point with band energies (16 atoms, 36 k-points, bands at 1 k-point): 32 s on 16 vCPUs (Intel Xeon).", "Our DFT code, r²SCAN single point (16 atoms, 72 k-points): 13 s on 4 vCPUs (Intel Xeon).", "Our DFT code, HSE06 single point with band energies (16 atoms, 36 k-points, bands at 1 k-point): 20 s on 16 vCPUs (Intel Xeon).", "Our DFT code, r²SCAN single point with band energies (16 atoms, 180 k-points, bands at 4 k-points): 17 s on 4 vCPUs (Intel Xeon).", "Our DFT code, r²SCAN DFPT Γ-point phonons, permittivity and Born charges with their ground state (16 atoms, 72 k-points, further k-points of its own for the field's response): 23 s on 16 vCPUs (AMD EPYC).", "pydefect, finite-size charge corrections, 23 runs: 2 to 4 s each on 4 vCPUs, summing to 56 s.", "Its runs, timed or not, include those on the perfect crystal, and the semilocal search for the defect's structures."]}}